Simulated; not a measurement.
{"formula": "TiPd4Sn", "space_group": "C2/m", "property": "Mössbauer parameters", "of": {"nucleus": "119Sn"}, "method": {"name": "r²SCAN", "program": "dft", "known_error": "In our tests its isomer shifts missed 27 measured ones by 0.12 mm/s on average, and its splittings were typically a quarter off, and too large for tin(II)."}, "notes": ["The parameters are for atoms at rest. Velocities are for the γ ray of 23.87 keV. The splitting has the sign of eQVzz, for the excited level's tabulated quadrupole moment Q of −132 mb (Stone, IAEA, INDC(NDS)-0833, 2021).", "The isomer shift is against CaSnO₃ or SnO₂, from the density at the nucleus by a straight line that is fitted to the measured shifts of 27 sites. How well it ranks similar crystals hasn't been tested.", "Spin–orbit coupling is left out, which can move the gradients at and beside Sn. In our tests it moved some heavy elements' by next to nothing, and Bi's in Bi₂Se₃ by over half."], "structure": {"cell": {"a": 9.063, "b": 3.742, "c": 5.906, "beta": 108.69}, "sites": [["Ti", "2a", 0, 0, 0], ["Pd", "4i", 0.3362, 0, 0.155], ["Pd", "4i", 0.3396, 0, 0.6788], ["Sn", "2c", 0, 0, 0.5]], "relaxed_in": "r²SCAN", "starting_structure": "a calculated one from the Alexandria database"}, "values": {"sites": {"Sn": {"isomer_shift_mm_per_s": 1.5, "quadrupole_splitting_mm_per_s": 0.71, "Vzz_1e21_V_per_m2": -8.21, "asymmetry": 0.54, "Vzz_axis": "at 49° to its shortest bond (to Pd)"}}}, "ground_state": {"method": "r²SCAN", "program": "dft", "energy_above_hull_meV_per_atom": 39, "magnetic_order": "none"}, "notes_on_the_results": {"notes": ["By Löwdin's projections, Sn's valence shell holds 1.36 s and 2.88 p electrons, of which the p orbital along the axis of Vzz holds 1.03 electrons, and the two across it 0.92 each on average. These counts move charge from anions to cations, so they compare only between sites with like neighbours, and to about 0.03 electron. In our tests an imbalance of under 0.2 electron followed the gradient poorly. In a few test crystals an s electron was worth about +3.6 mm/s of shift, and a p electron −0.4."]}, "run_times": {"this_property": ["r²SCAN single point with electric field gradients, 2 runs (6 atoms): 19 s (1,944 k-points) and 34 s (4,500 k-points) on 16 vCPUs (AMD EPYC).", "r²SCAN single point (6 atoms, 972 k-points): 39 s on 4 vCPUs (AMD EPYC).", "Together these used 17 vCPU-minutes."]}}